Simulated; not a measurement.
{"property": "adsorption energy", "adsorbate": "SiH3(NiPr2)", "adsorbate_name": "(diisopropylamino)silane", "adsorbate_formula": "C6H17NSi", "surface": "bare monoclinic HfO₂(-111)", "series": ["Adsorption of the monoaminosilanes on bare monoclinic HfO₂(-111), changing the amino group", "Adsorption of SiH3(NiPr2) on bare oxides, changing the oxide", "Adsorption of SiH3(NiPr2) on monoclinic HfO₂(-111), changing how the surface is ended"], "definition": "The energy of the slab with one adsorbate, less those of the relaxed clean slab and the free adsorbate, so that a negative one means binding. It has no zero-point, thermal or spin–orbit term.", "method": "Plane-wave PAW DFT, with a dipole correction and Gaussian smearing of 0.01 eV, extrapolated to none. r²SCAN+rVV10 relaxed the slabs at a cutoff of 570 eV with the Γ point. rev-vdW-DF2, RPBE-D3, HSE06-D3 and ωB97M-V are self-consistent single points on those structures, at 510 eV (570 for ωB97M-V). D3 is the dftd3 library's, with zero damping for RPBE and Becke–Johnson damping for HSE06. The free adsorbate is in a box, at Γ, relaxed from a conformer that the learned potential OrbMol chose. The DFT code's cutoffs are the middle of a smooth edge, and its single points have its search for lower electronic states. The slab's runs have no spin, and that with the adsorbate was tested for a magnetic state.", "slab": "The slab was cut from the bulk crystal, with 3 trilayers, of which the lowest is held. Its back is bare and relaxed. Its cell has 72 O and 36 Hf, and one adsorbate on one side, which is 0.76 per nm².", "search": "The learned potential PET-MAD with D3 and another learned potential proposed poses from 240 starts and 48 further moves. DFT took a few steps in 13 trials, and went on to relax 6. The search was for the whole molecule, and didn't look for its reactions, whose products may lie much lower. Starts were put in contact, so a barrier may lie between the gas and a structure here.", "known_errors": "Against 25 measured energies of small molecules on bare MgO, TiO₂ and ZnO, r²SCAN+rVV10 passed our check. It missed them by 0.12 eV on average (20% of their mean), always binding too strongly, and changes between like cases by 0.08 eV (23%). The other methods' errors in the energies were 9% in rev-vdW-DF2, 17% in RPBE-D3, 24% in HSE06-D3 and 19% in ωB97M-V. None of those adsorbates had Si, so this case counts as unchecked. In 76 adsorptions of molecules on silicon and, less often, its oxide and nitride, mostly weak ones, the mean differences from our values corrected to CCSD(T) were 8% (0.05 eV) for r²SCAN+rVV10, 10% for rev-vdW-DF2, 12% for ωB97M-V, 15% for RPBE-D3 and 17% for HSE06-D3. In 70 random cases, two searches that were at least as thorough as this one differed by over 0.05 eV in five (by up to 1.2 eV, or about 50%), and in a sixth only one of them found a minimum with the molecule whole. So a lower structure is missed in a few per cent or more. In 25 cases, 1.3 to 2 times the area moved the energy by 0.02 eV on average (1%), and 0.19 at most. In 27 cases on nine crystalline faces, a slab half as thick again moved it by 0.01 eV on average (1%) and 0.08 at most, but on rutile TiO₂(110) the thickness moved it by up to 0.3 eV (12%).", "adsorption_energy_eV": {"r²SCAN+rVV10": -1.37, "rev-vdW-DF2": -0.97, "RPBE-D3": -0.89, "HSE06-D3": -1.55, "ωB97M-V": -1.48}, "agreement": "The 5 functionals agree on the sign. They span 0.66 eV, or 48% of r²SCAN+rVV10's value.", "lower_product_from_another_start": {"about": "So in r²SCAN+rVV10 the whole adsorbate is at best metastable. The barrier to this wasn't calculated and may be high, and other products may lie lower.", "binding": "It is split into C6H16NSi (bonded to the surface's O) and H (bonded to the surface's Hf). Within the adsorbate 1 Si–H bond opened.", "energy_from_the_same_zero_eV": {"r²SCAN+rVV10": -1.86, "rev-vdW-DF2": -1.47, "RPBE-D3": -1.46, "HSE06-D3": -2.02, "ωB97M-V": -2.08}}, "log10_of_the_desorption_rate_per_s": {"about": "Only an estimate, which takes the binding energy for the barrier. Its prefactor of 1e16 per second is assumed, and could be off by two or three powers of ten. Each 0.1 eV of error in the energy is about another, and r²SCAN+rVV10 mostly binds too strongly, so the true rate is probably higher, and may lie outside the range. A reaction may come first.", "150 °C": {"r²SCAN+rVV10": 0, "range_over_the_functionals": [-2, 5]}, "300 °C": {"r²SCAN+rVV10": 4, "range_over_the_functionals": [2, 8]}}, "in_r²SCAN+rVV10": {"geometry": {"about": "A bond here is a distance within 0.4 Å of the sum of two covalent radii, or 0.3 Å with H.", "binding": "Its Si is bonded to 1 O of the surface; its N is bonded to 1 Hf of the surface; 1 of its H is bonded to 1 Hf of the surface.", "bonds_to_the_surface": {"adsorbate Si (which had bonds to 3 H and 1 N) to surface O (which had bonds to 2 Hf)": {"ang": [1.78], "bond_index_ICOBI": [0.49]}, "adsorbate N (which had bonds to 2 C and 1 Si) to surface Hf (which had bonds to 6 O)": {"ang": [2.49], "bond_index_ICOBI": [0.37]}, "adsorbate H (which had bonds to 1 Si) to surface Hf (which had bonds to 6 O)": {"ang": [2.17], "bond_index_ICOBI": [0.2]}}, "height_of_its_lowest_Si_over_the_outermost_O_ang": 1.46, "its_most_changed_bonds_free_and_adsorbed_ang": {"Si–N": [[1.715, 1.864]], "Si–H": [[1.484, 1.589], [1.495, 1.521], [1.485, 1.494]], "C–N": [[1.469, 1.508], [1.471, 1.504]]}, "angles_free_and_adsorbed_deg": {"at its bonded N": [[117.0, 118.6, 122.6], [112.2, 113.2, 117.5]]}, "largest_move_in_the_slab_but_for_H_ang": {"O": 0.3}, "shortest_distance_to_its_periodic_images_ang": 6.65}, "parts_of_the_energy_eV": {"straining_the_slab": 0.78, "straining_the_adsorbate": 1.78, "joining_the_two_in_those_shapes": -3.93}, "rVV10's_term_within_the_whole_eV": -0.72, "bader_charges_e": {"net_on_the_adsorbate's_atoms": 0.15, "at_its_closest_bonds_before_and_after": {"adsorbate Si (which had bonds to 3 H and 1 N)": [2.9, 2.98], "surface O (which had bonds to 2 Hf)": [-1.25, -1.47], "adsorbate N (which had bonds to 2 C and 1 Si)": [-1.54, -1.41], "adsorbate H (which had bonds to 1 Si)": [-0.7, -0.7]}}, "dipole_of_the_free_adsorbate_debye": 1.41, "shift_of_the_vacuum_level_on_adsorption_eV": -0.31, "other_relaxed_structures": [{"binding": "Its Si is bonded to 1 O of the surface; 2 of its H are each bonded to 1 Hf of the surface.", "closest_bonds": ["adsorbate Si (which had bonds to 3 H and 1 N) to surface O (which had bonds to 2 Hf), 1.76 Å", "adsorbate H (which had bonds to 1 Si) to surface Hf (which had bonds to 6 O), 2.07 Å"], "energy_from_the_same_zero_eV": -1.29}], "structure": {"about": "In Å, from the slab's nearest atom, with z along the outward normal.", "cell_ang": [[11.87, 0.0, 0.0], [-4.945, 11.033, 0.0], [0.0, 0.0, 30.0]], "adsorbate": ["Si 0.39 0.97 1.44", "H 0.66 1.96 2.56", "H 1.22 1.95 0.52", "H 1.16 -0.15 2.06", "C -3.66 0.07 2.11", "C -2.14 -0.06 2.11", "C -1.64 -0.59 3.46", "N -1.46 1.18 1.58", "C -1.97 2.45 2.20", "C -1.98 2.51 3.73", "C -1.21 3.68 1.69", "H -4.03 0.66 2.96", "H -4.03 0.57 1.21", "H -4.11 -0.92 2.17", "H -1.88 -0.83 1.39", "H -1.97 -0.01 4.31", "H -0.55 -0.65 3.49", "H -2.02 -1.61 3.59", "H -3.01 2.55 1.86", "H -0.99 2.28 4.14", "H -2.71 1.84 4.18", "H -2.24 3.52 4.03", "H -1.91 4.51 1.49", "H -0.49 4.05 2.42", "H -0.61 3.45 0.81"], "nearest_atoms_of_the_slab": ["O 0.00 0.00 0.00", "Hf 1.50 2.92 -1.40", "O -2.88 -1.16 -0.60", "O -0.51 2.38 -1.25", "Hf -1.66 4.19 -1.20", "O -2.88 2.68 -0.53", "O 0.38 4.70 -1.08", "Hf -1.76 0.82 -0.86", "O 3.46 2.54 -0.64", "O -2.25 6.27 -0.57", "O 1.93 0.95 -1.98", "O -5.87 1.06 -1.17", "Hf -4.75 -0.73 -1.46", "O 2.78 -1.04 -0.49", "O -3.53 0.84 -2.16", "O -0.26 -2.59 -1.05", "O -5.77 3.57 -0.03", "Hf -2.30 -3.18 -1.19", "Hf -4.72 2.75 -1.48", "Hf 3.98 0.51 -1.19", "Hf 0.96 -0.98 -1.54", "O -6.66 -1.26 -0.96", "O -3.68 4.66 -1.98"]}}, "orbital_levels_from_the_vacuum_eV": {"about": "A thin slab's edges differ from a thick crystal's, and may be those of either face. An empty level within 1.2 eV of the vacuum is left out.", "r²SCAN+rVV10": {"clean_slab_over_the_whole_zone": {"highest_filled": -6.84, "lowest_empty": -2.36}, "free_adsorbate": {"highest_filled": -5.15}, "clean_slab_on_the_mesh": {"highest_filled": -6.86, "lowest_empty": -2.3}, "with_the_adsorbate_on_the_mesh": {"highest_filled": -5.7, "lowest_empty": -2.01, "shares_of_those_on_the_adsorbate": [0.86, 0.03]}}, "HSE06": {"clean_slab_over_the_whole_zone": {"highest_filled": -7.52, "lowest_empty": -1.91}, "free_adsorbate": {"highest_filled": -5.83}, "with_the_adsorbate_on_the_mesh": {"highest_filled": -6.24, "lowest_empty": -1.59, "shares_of_those_on_the_adsorbate": [0.86, 0.04]}}}, "runs_below": "They are those on the slab with its adsorbate, and any that ran out of memory. The references' had like inputs, and are left out with their warnings. The first steps were stopped after six on purpose, which the DFT code can call a failure.", "run_times": ["relaxations with a learned potential, and not DFT (133 atoms): 44 s on one shared H100.", "search for poses with the learned potential PET-MAD-S 1.6.0 and D3 (133 atoms): 1,716 s on 16 vCPUs (AMD EPYC).", "r²SCAN+rVV10 first steps from several poses in the DFT code, 4 runs (133 atoms): 307 to 943 s each on 8 vCPUs (AMD EPYC, Intel Xeon).", "r²SCAN+rVV10 relaxation, 6 runs (133 atoms): 145 to 784 s each on 8 vCPUs (AMD EPYC, Intel Xeon).", "run in the DFT code that needed more memory, 3 runs: 260 to 390 s each on 8 vCPUs (AMD EPYC).", "r²SCAN+rVV10 single point, 3 runs (133 atoms): 191 to 370 s each on 16 vCPUs (AMD EPYC).", "rev-vdW-DF2 and RPBE single points, 2 runs (133 atoms): 120 to 204 s each on 8 vCPUs (AMD EPYC, Intel Xeon).", "HSE06 single point, 2 runs (133 atoms): 23 to 30 s each on one H200.", "ωB97M-V single point, 2 runs (133 atoms): 31 to 33 s each on one H200."]}